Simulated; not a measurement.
{"formula": "Na2NpTaN4", "space_group": "P2/m", "property": "Mössbauer parameters", "of": {"nucleus": "237Np"}, "method": {"name": "r²SCAN", "program": "dft", "known_error": "In our tests its isomer shifts missed 6 measured ones by 6 mm/s on average, of a range of 92."}, "notes": ["The parameters are for atoms at rest. They are calculated with harder PAW data than usual. Velocities are for the γ ray of 59.54 keV. The coupling is eQVzz, for the ground level's tabulated quadrupole moment Q of +3886 mb (Stone, IAEA, INDC(NDS)-0833, 2021).", "The isomer shift is against NpAl₂, from the density at the nucleus by a straight line that is fitted to the measured shifts of 6 sites. So few sites, of which only one is in a metal, make the known error itself unsure. The one of Np(VI) was missed by 16 mm/s when it was left out of the fit. We haven't compared this nucleus's calculated couplings with measured ones.", "Spin–orbit coupling is left out, which can move the gradients at and beside Np and Ta. In our tests it moved some heavy elements' by next to nothing, and Bi's in Bi₂Se₃ by over half.", "The gradients are those of the magnetic state, whose order, uneven filling of the orbitals or slight distortion can give a site a gradient or an asymmetry that the structure's symmetry forbids.", "The remaining notes are on the crystal's structure and ground state.", "A partly filled 5f shell has several states in r²SCAN, and a calculation can end in one that is up to 0.1 eV per atom above the lowest, with another gap and another ranking of the magnetic orders.", "The ground state's moments on neptunium are the spins alone, without the orbital moments that spin–orbit coupling brings. The real moments on neptunium, and their order, may be quite different, or they may vanish.", "r²SCAN puts the filled 5f levels of neptunium too high and the empty ones too low, so the real gap may be much wider than r²SCAN's.", "With spin–orbit coupling a gap in r²SCAN is usually too narrow, so it needn't be nearer the real one than the gap without.", "r²SCAN can choose the wrong magnetic order, or give one to a crystal that really has none."], "structure": {"cell": {"a": 5.693, "b": 3.286, "c": 5.933, "beta": 107.67}, "sites": [["Na", "1a", 0, 0, 0], ["Na", "1e", 0.5, 0.5, 0], ["Np", "1f", 0, 0.5, 0.5], ["Ta", "1g", 0.5, 0, 0.5], ["N", "2m", 0.2519, 0, 0.6937], ["N", "2n", 0.278, 0.5, 0.3123]], "relaxed_in": "r²SCAN", "starting_structure": "a calculated one from the Alexandria database"}, "values": {"sites": {"Np": {"isomer_shift_mm_per_s": -32, "quadrupole_coupling_mm_per_s": null}}}, "ground_state": {"method": "r²SCAN", "program": "dft", "energy_above_hull_meV_per_atom": 24, "magnetic_order": "antiferromagnetic"}, "notes_on_the_results": {"notes": ["At Np the calculation gives a quadrupole coupling eQVzz of +106.30 mm/s, from Vzz = +54.3 at 50° to its shortest bond (to N) and η = 0.35, with Vzz in 10²¹ V/m².", "No quadrupole coupling is given as a value, since the f shell may be partly filled, and this calculation can't be relied on for which of its orbitals are filled.", "No hyperfine field is given, since at Np it usually comes mostly from the 5f electrons' orbital moment, which needs spin–orbit coupling."]}, "run_times": {"this_property": ["r²SCAN single point with electric field gradients (16 atoms, 224 k-points, spin-polarised, 800 eV cutoff): 2.2 min on 16 vCPUs (Intel Xeon)."]}}